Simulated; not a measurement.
{"formula": "Fr2CaI2Cl2", "space_group": "I4/mmm", "property": "band gap", "method": {"name": "HSE06, without phonons or spin–orbit coupling, but for the values that name the coupling", "program": "dft"}, "notes": ["The change that spin–orbit coupling makes to the gap is from HSE06 made self-consistent with it.", "The remaining notes are on the crystal's structure and ground state.", "Nearly all the compounds of Fr from which the hull is built are copies of like elements' compounds, so a missing competing phase is likelier than usual."], "values": {"band_gap_eV": 5.2, "gap_type": "direct", "valence_top_at": "Γ", "conduction_bottom_at": "Γ", "least_direct_gap_eV": 5.2, "band_gap_with_spin_orbit_eV": 4.81, "least_direct_gap_with_spin_orbit_eV": 4.81}, "structure": {"cell": {"a": 5.485, "c": 19.085}, "sites": [["Fr", "4e", 0, 0, 0.3679], ["Ca", "2a", 0, 0, 0], ["I", "4e", 0, 0, 0.1637], ["Cl", "4c", 0, 0.5, 0]], "relaxed_in": "r²SCAN+rVV10", "starting_structure": "a guess, made by putting other elements into another crystal's structure, with its cell estimated from like compounds, by learned potentials and a fit to DFT's volumes"}, "ground_state": {"method": "r²SCAN+rVV10", "program": "dft", "energy_above_hull_meV_per_atom": 0, "band_gap_eV": 4.73, "band_gap_with_spin_orbit_eV": 4.39, "magnetic_order": "none"}, "notes_on_the_results": {"on_the_method": {"known_error": "In our tests on ten ionic halides to which it gave 4 to 6 eV, HSE06 was 1.1 to 2.6 eV narrower than the measured band gap."}}, "run_times": {"this_property": ["HSE06 single point with band energies (7 atoms, 25 k-points, bands at 5 k-points): 25 s on 16 vCPUs (Intel Xeon).", "HSE06 single point (7 atoms, 3×3×3 k-mesh): 12 s on 16 vCPUs (Intel Xeon).", "HSE06+SOC single point (7 atoms, 3×3×3 k-mesh): 2.0 min on 32 vCPUs (Intel Xeon).", "Together these used 74 vCPU-minutes."]}}